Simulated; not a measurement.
{"formula": "LaY2Bi2", "space_group": "P4/mbm", "property": "electric field gradients and quadrupole couplings", "method": {"name": "r²SCAN+rVV10", "program": "dft", "known_error": "These runs use the DFT code's usual PAW data, as the ground state did."}, "notes": ["Spin–orbit coupling is left out, which can move the gradients at and beside Bi. In our tests it moved some heavy elements' by next to nothing, and Bi's in Bi₂Se₃ by over half.", "The gradients are those of the magnetic state, whose order, uneven filling of the orbitals or slight distortion can give a site a gradient or an asymmetry that the structure's symmetry forbids. Where it makes a site's atoms differ, the largest is given. An NQR line leaves out the hyperfine field of that order, which would split it.", "The remaining notes are on the crystal's structure and ground state.", "r²SCAN+rVV10 can give a metal moments that are too large, or that the real one lacks, and can choose the wrong order."], "caution": "Some of these results are doubtful; see the notes after them.", "structure": {"cell": {"a": 8.634, "c": 4.144}, "sites": [["La", "2a", 0, 0, 0], ["Y", "4h", 0.1501, 0.6501, 0.5], ["Bi", "4g", 0.3518, 0.8518, 0]], "relaxed_in": "r²SCAN+rVV10", "starting_structure": "a calculated one from the Alexandria database"}, "values": {"sites": {"La": {"Vzz_1e21_V_per_m2": 9.79, "asymmetry": 0.0, "isotope": "139La", "quadrupole_coupling_size_MHz": 48.8, "highest_NQR_line_MHz": 10.4}, "Y": {"Vzz_1e21_V_per_m2": 2.74, "asymmetry": 0.48}, "Bi": {"Vzz_1e21_V_per_m2": -13.7, "asymmetry": 0.66, "Vzz_axis": "at right angles to c", "isotope": "209Bi", "quadrupole_coupling_size_MHz": 139, "highest_NQR_line_MHz": 22.4}}}, "ground_state": {"method": "r²SCAN+rVV10", "program": "dft", "energy_above_hull_meV_per_atom": 79, "magnetic_order": "antiferromagnetic", "kind_of_order_is_decided_in_this_method": false}, "notes_on_the_results": {"notes": ["The gradients are for atoms at rest. Vzz is the tensor's principal value of largest size. A coupling is the size of eQVzz/h, for the isotope's tabulated quadrupole moment Q (Stone, IAEA, INDC(NDS)-0833, 2021, and for Bi arXiv:2503.19488).", "At La and Y, a coarser mesh of k-points may change the gradient by up to a quarter, or by 0.04 × 10²¹ V/m² where it is small.", "The remaining notes are on the crystal's structure and ground state.", "The magnetic order is undecided, since the lowest states are too close to rank with confidence."]}, "run_times": {"this_property": ["r²SCAN+rVV10 single point with electric field gradients (20 atoms, 320 k-points, spin-polarised): 83 s on 16 vCPUs (Intel Xeon).", "r²SCAN+rVV10 single point with electric field gradients on a coarser k-mesh as a check (20 atoms, 150 k-points, spin-polarised): 5.5 min on 4 vCPUs (Intel Xeon).", "Together these used 44 vCPU-minutes."]}}